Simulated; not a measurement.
{"formula": "Zr6IrN", "space_group": "P-1", "property": "relaxed structure and formation energy", "method": {"name": "r²SCAN", "program": "dft", "known_error": "On alloys and other crystals with few anions or none in our tests, it missed measured formation enthalpies by 0.05 eV per atom and volumes by 1.5% on average. Its competing phases and elements may have used any of our builds. Put on one zero, their energies agreed within 0.13 meV per atom in nine of ten, but about one magnetic run in fifty ended in another state."}, "notes": ["A learned potential took the relaxation's first steps, and DFT finished it. No distortion of lower symmetry was looked for, except any that an order of spins or orbitals brings, so the crystal may be unstable against one.", "The values with spin–orbit coupling rest on a further run, with no atom moved. All the others leave it out.", "The hull is built from a list of measured and predicted phases of these elements, in the same method. Most of those were relaxed by a learned potential and then loosely by DFT, which in a few left the potential's cell as it was.", "In our tests the cohesive energies of 22 transition metals missed by 0.4 eV per atom on average, and a compound carries its elements' errors in proportion.", "The states at the Fermi level are averaged over about 0.1 eV.", "A label such as Zr1 counts that element's sites, in the structure's order.", "The formation energy is relative to ω-Zr (lower in r²SCAN than its usual form), fcc Ir and N₂ molecules.", "Our list of phases has no other structure of this formula, so none was compared."], "values": {"formation_energy_eV_per_atom": -0.732, "energy_above_hull_meV_per_atom": 74, "cohesive_energy_eV_per_atom": 6.49, "band_gap_eV": 0.0, "states_at_fermi_level_per_eV_per_atom": 0.53, "unenhanced_sommerfeld_coefficient_mJ_per_K2_per_mol_of_atoms": 1.26, "density_g_per_cm3": 8.08, "volume_Å3_per_atom": 19.36, "magnetic_order": "none", "formation_energy_with_spin_orbit_eV_per_atom": -0.732, "band_gap_with_spin_orbit_eV": 0.0, "states_at_fermi_level_with_spin_orbit_per_eV_per_atom": 0.53, "dimensions_of_bonding": 3, "is_polar": false, "nearest_neighbours_Å": {"Zr–N": 2.2, "Zr–Ir": 2.66}, "neighbours": {"Zr1": "1 N at 2.20 Å, 1 Ir at 2.66 Å and 10 Zr at 2.79 to 3.45 Å", "Zr2": "1 N at 2.24 Å, 1 Ir at 2.79 Å and 11 Zr at 2.90 to 3.43 Å", "Zr3": "1 N at 2.35 Å, 2 Ir at 3.03 and 3.11 Å and 12 Zr at 3.18 to 3.47 Å", "Ir": "8 Zr at 2.66 to 3.11 Å [cube]", "N": "6 Zr (2 at 2.20, 2 at 2.24 and 2 at 2.35 Å) [NZr₆ octahedron]"}, "lowest_mixture_of_other_formulas": [{"formula": "Zr4N", "space_group": "Cmce", "share_of_atoms": 0.625, "formation_energy_eV_per_atom": -0.83, "structure_is_from": "Alexandria"}, {"formula": "Zr2Ir", "space_group": "Pnma", "share_of_atoms": 0.375, "formation_energy_eV_per_atom": -0.765, "structure_is_from": "Alexandria"}], "energy_above_that_mixture_meV_per_atom": 74}, "structure": {"cell": {"a": 5.07, "b": 5.745, "c": 5.873, "alpha": 98.16, "beta": 113.48, "gamma": 90.41}, "sites": [["Zr", "2i", 0.1034, 0.631, 0.2413], ["Zr", "2i", 0.2613, 0.1769, 0.5128], ["Zr", "2i", 0.4339, 0.7126, 0.8427], ["Ir", "1a", 0, 0, 0], ["N", "1h", 0.5, 0.5, 0.5]], "relaxed_in": "r²SCAN", "before_relaxation": {"source": "a calculated one from the Alexandria database", "space_group": "P-1", "cell": {"a": 5.091, "b": 5.757, "c": 5.893, "alpha": 98.46, "beta": 113.28, "gamma": 90.32}, "sites": [["Zr", "2i", 0.1017, 0.6287, 0.2431], ["Zr", "2i", 0.2641, 0.1751, 0.5139], ["Zr", "2i", 0.433, 0.7132, 0.8442], ["Ir", "1a", 0, 0, 0], ["N", "1h", 0.5, 0.5, 0.5]]}}, "notes_on_the_results": {"notes": ["No lower state came from starting with parallel or opposed spins."]}, "run_times": {"relaxation_and_ground_state": ["The learned potential PET-MAD, first guess at the structure, which DFT may not use (8 atoms): 11 s on 4 vCPUs (AMD EPYC).", "r²SCAN single point, 3 runs (8 atoms): from 22 s (210 k-points, light settings) to 28 s (64 k-points, spin-polarised) on 4 vCPUs (Intel Xeon), summing to 77 s.", "r²SCAN single point, 9 runs: from 9 s (8 atoms, 210 k-points, spin-polarised, light settings) to 34 s (16 atoms, 108 k-points, spin-polarised, light settings) on 16 vCPUs, summing to 2.8 min.", "r²SCAN relaxation (8 atoms, 288 k-points, 7 steps): 20 s on 16 vCPUs (Intel Xeon).", "r²SCAN single point with band energies (8 atoms, 336 k-points, bands at 775 k-points): 39 s on 16 vCPUs (Intel Xeon).", "r²SCAN single point with density of states (8 atoms, 150 k-points, 1,200-point k-mesh for the density of states): 17 s on 16 vCPUs (Intel Xeon).", "r²SCAN+SOC single point with density of states (8 atoms, 150 k-points, 1,200-point k-mesh for the density of states): 90 s on 16 vCPUs (Intel Xeon).", "Together these used 95 vCPU-minutes."]}}